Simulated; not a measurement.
{"formula": "Cu2Sb2Se5", "space_group": "C2/m", "property": "relaxed structure and formation energy", "method": {"name": "r²SCAN+rVV10", "program": "dft", "known_error": "On layered crystals in our tests, it missed measured formation enthalpies by 0.08 eV per atom and volumes by 1.9% on average. Its competing phases and elements may have used any of our builds. Put on one zero, their energies agreed within 0.13 meV per atom in nine of ten, but about one magnetic run in fifty ended in another state."}, "notes": ["DFT took every step of the relaxation. No distortion of lower symmetry was looked for, except any that an order of spins or orbitals brings, so the crystal may be unstable against one.", "The values with spin–orbit coupling rest on a further run, with no atom moved. All the others leave it out.", "The hull is built from a list of measured and predicted phases of these elements, in the same method. Most of those were relaxed by a learned potential and then loosely by DFT, which in a few left the potential's cell as it was.", "In our tests the cohesive energies of 22 transition metals missed by 0.4 eV per atom on average, and a compound carries its elements' errors in proportion.", "The states at the Fermi level are averaged over about 0.1 eV.", "A label such as Se1 counts that element's sites, in the structure's order.", "The formation energy is relative to fcc Cu, rhombohedral Sb and trigonal Se.", "Our list of phases has no other structure of this formula, so none was compared."], "values": {"formation_energy_eV_per_atom": -0.167, "energy_above_hull_meV_per_atom": 77, "cohesive_energy_eV_per_atom": 3.21, "band_gap_eV": 0.0, "states_at_fermi_level_per_eV_per_atom": 0.53, "unenhanced_sommerfeld_coefficient_mJ_per_K2_per_mol_of_atoms": 1.24, "density_g_per_cm3": 5.75, "volume_Å3_per_atom": 24.54, "magnetic_order": "none", "formation_energy_with_spin_orbit_eV_per_atom": -0.164, "band_gap_with_spin_orbit_eV": 0.0, "states_at_fermi_level_with_spin_orbit_per_eV_per_atom": 0.53, "dimensions_of_bonding": 2, "is_polar": false, "nearest_neighbours_Å": {"Cu–Se": 2.35, "Sb–Se": 2.61}, "neighbours": {"Cu": "4 Se (2 at 2.35, 1 at 2.36 and 1 at 2.44 Å) [CuSe₄ tetrahedron, angles 96 to 125°]", "Sb": "5 Se (1 at 2.61, 2 at 2.69 and 2 at 3.06 Å)", "Se1": "2 Cu at 2.44 Å (180° apart) and 4 Sb at 3.06 Å", "Se2": "1 Cu at 2.36 Å and 2 Sb at 2.69 Å", "Se3": "2 Cu at 2.35 Å (114° apart) and 1 Sb at 2.61 Å"}, "shortest_distances_of_other_pairs_Å": {"Sb–Sb": 3.52, "Cu–Sb": 3.71, "Cu–Cu": 3.94}, "lowest_mixture_of_other_formulas": [{"formula": "Sb2Se3", "space_group": "Pnma", "share_of_atoms": 0.556, "formation_energy_eV_per_atom": -0.289, "structure_is_from": "the Materials Project"}, {"formula": "CuSe", "space_group": "P-3m1", "share_of_atoms": 0.444, "formation_energy_eV_per_atom": -0.189, "structure_is_from": "our own calculations"}], "energy_above_that_mixture_meV_per_atom": 77}, "structure": {"cell": {"a": 17.491, "b": 3.935, "c": 6.485, "beta": 98.25}, "sites": [["Cu", "4i", 0.1284, 0, 0.896], ["Sb", "4i", 0.4284, 0, 0.6652], ["Se", "2a", 0, 0, 0], ["Se", "4i", 0.1536, 0, 0.5474], ["Se", "4i", 0.3279, 0, 0.927]], "relaxed_in": "r²SCAN+rVV10", "before_relaxation": {"source": "a calculated one from the Alexandria database", "space_group": "C2/m", "cell": {"a": 18.406, "b": 3.999, "c": 6.545, "beta": 98.8}, "sites": [["Cu", "4i", 0.1232, 0, 0.8903], ["Sb", "4i", 0.4287, 0, 0.6685], ["Se", "2a", 0, 0, 0], ["Se", "4i", 0.1506, 0, 0.5449], ["Se", "4i", 0.3345, 0, 0.9341]]}}, "notes_on_the_results": {"notes": ["Through its 4 Se, Cu shares edges with 2 Sb, and corners with 3 Cu (Cu–Se–Cu 114 to 180°) and 4 Sb. Through its 5 Se, Sb shares edges with 2 Cu and 3 Sb, and corners with 4 Cu and 2 Sb (Sb–Se–Sb 180°).", "The strongest bonds, judged by their lengths, form layers, and the shortest contact between those is Cu–Se at 3.47 Å.", "No lower state came from starting with parallel or opposed spins."]}, "run_times": {"relaxation_and_ground_state": ["The learned potential PET-MAD, first guess at the structure, which DFT may not use (9 atoms): 13 s on 4 vCPUs (Intel Xeon).", "r²SCAN+rVV10 single point, 8 runs (9 atoms): from 13 s (162 k-points, light settings) to 20 s (192 k-points, light settings) on 4 vCPUs (AMD EPYC), summing to 2.2 min.", "r²SCAN+rVV10 single point, 16 runs (spin-polarised, light settings): from 8 s (9 atoms, 144 k-points) to 27 s (18 atoms, 96 k-points) on 16 vCPUs (AMD EPYC), summing to 4.1 min.", "r²SCAN+rVV10 relaxation, 6 runs (9 atoms): from 9 s (80 k-points, 5 steps) to 25 s (450 k-points, 5 steps) on 16 vCPUs (AMD EPYC), summing to 1.8 min.", "r²SCAN+rVV10 single point with band energies (9 atoms, 200 k-points, bands at 315 k-points): 19 s on 16 vCPUs (AMD EPYC).", "r²SCAN+rVV10 single point with density of states (9 atoms, 135 k-points, 1,080-point k-mesh for the density of states): 12 s on 16 vCPUs (AMD EPYC).", "r²SCAN+rVV10+SOC single point with density of states (9 atoms, 135 k-points, 1,080-point k-mesh for the density of states): 50 s on 16 vCPUs (AMD EPYC).", "Together these used 2.1 vCPU-hours."]}}